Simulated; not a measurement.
{"formula": "Ta3Al2Si4", "space_group": "C2", "property": "electric field gradients and quadrupole couplings", "method": {"name": "r²SCAN", "program": "dft", "known_error": "In our tests on 74 crystals, 83 quadrupole couplings of various elements lay typically 10% from the measured ones, and within 25% four times in five, though small ones can be far off."}, "notes": ["The gradients are for atoms at rest. Vzz is the tensor's principal value of largest size. A coupling is the size of eQVzz/h, for the isotope's tabulated quadrupole moment Q (Stone, IAEA, INDC(NDS)-0833, 2021). A site's number counts its element's sites in the structure's order.", "Spin–orbit coupling is left out, which can move the gradients at and beside Ta. In our tests it moved some heavy elements' by next to nothing, and Bi's in Bi₂Se₃ by over half."], "caution": "Some of these results are doubtful; see the notes after them.", "structure": {"cell": {"a": 4.826, "b": 8.382, "c": 6.693, "beta": 90.16}, "sites": [["Ta", "2a", 0, 0, 0], ["Ta", "4c", 0.2318, 0.2259, 0.6746], ["Al", "4c", 0.2457, 0.8982, 0.6622], ["Si", "2a", 0, 0.3357, 0], ["Si", "2a", 0, 0.6517, 0], ["Si", "4c", 0.2328, 0.5632, 0.6663]], "relaxed_in": "r²SCAN", "starting_structure": "a calculated one, made by putting other elements into a structure from the Materials Project or the Crystallography Open Database and relaxing it with the learned potential PET-OMat"}, "values": {"sites": {"Ta1": {"Vzz_1e21_V_per_m2": 10.5, "asymmetry": 0.65, "isotope": "181Ta", "quadrupole_coupling_size_MHz": 804, "highest_NQR_line_MHz": 165}, "Ta2": {"Vzz_1e21_V_per_m2": -7.97, "asymmetry": 0.28, "isotope": "181Ta", "quadrupole_coupling_size_MHz": 611, "highest_NQR_line_MHz": 130}, "Al": {"Vzz_1e21_V_per_m2": -2.12, "asymmetry": 0.03, "Vzz_axis": "at 80° to its shortest bond (to Si)", "isotope": "27Al", "quadrupole_coupling_size_MHz": 7.52, "highest_NQR_line_MHz": 2.26}, "Si1": {"Vzz_1e21_V_per_m2": -2.74, "asymmetry": 0.19}, "Si2": {"Vzz_1e21_V_per_m2": -4.06, "asymmetry": 0.05}, "Si3": {"Vzz_1e21_V_per_m2": 2.22, "asymmetry": 0.98}}}, "ground_state": {"method": "r²SCAN", "program": "dft", "energy_above_hull_meV_per_atom": 42, "magnetic_order": "none"}, "notes_on_the_results": {"notes": ["Among the atoms of Al, Vzz lies along 2 different directions.", "By Löwdin's projections, Al's p orbital along the axis of Vzz holds 0.82 electrons, and the two across it 0.70 each on average. These counts move charge from anions to cations, so they compare only between sites with like neighbours, and to about 0.03 electron. In our tests an imbalance of under 0.2 electron followed the gradient poorly.", "At Ta1, Ta2, Si1, Si2 and Si3, a coarser mesh of k-points may change the gradient by up to a quarter, or by 0.04 × 10²¹ V/m² where it is small.", "Where the asymmetry is near 1, Vzz's sign and axis say little."]}, "run_times": {"this_property": ["r²SCAN single point with electric field gradients, 2 runs (9 atoms): 15 s (1,350 k-points) and 32 s (2,880 k-points) on 16 vCPUs (AMD EPYC).", "r²SCAN single point (9 atoms, 600 k-points): 13 s on 16 vCPUs (AMD EPYC).", "Together these used 16 vCPU-minutes."]}}